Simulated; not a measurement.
{"formula": "CoSiO3", "space_group": "Pbca", "property": "dielectric response", "method": {"name": "r²SCAN+U (U = 2.3 eV on Co) finite displacements for the vibrations and the Born charges, by forces and Berry phases, and HSE06 perturbation theory for the electronic permittivity, at 0 K, in its magnetic order", "program": "dft", "known_error": "In our tests of this method on magnetic insulators in which HSE06 gave a value, most of them with a U, the electronic permittivity was typically 5% from the measured one (12 crystals, whose mean errors reached 10%), and the static one typically 7% (15, many measured at room temperature, whose mean errors reached 21%)."}, "notes": ["Perturbation theory here doesn't take r²SCAN with spin, so the electronic permittivity is HSE06's, on the same structure.", "The indices and the reflectance, at normal incidence, hold well below the gap and above the vibrations, and the polarisability is by Clausius and Mossotti's relation. A single permittivity is a mean over directions, and the single index and the reflectance follow from the mean electronic permittivity. The principal indices are listed lowest first, and the birefringence is their spread.", "Tensors have x along a and y in the plane of a and b, and a Born tensor is that of the atom at its site's listed position, with a row for each direction of the field. An element's sites are numbered in the structure's order.", "The listed frequencies are harmonic, at Γ and transverse, with each degenerate set given once. Stability away from Γ wasn't calculated.", "The remaining notes are on the crystal's structure and ground state.", "The measured crystal that matches it was made under high pressure, and may be only metastable at normal pressure.", "In our tests on oxides, the gap in r²SCAN with a U missed measured ones by 0.5 eV on average, and was about as often too wide as too narrow.", "r²SCAN+U can choose the wrong magnetic order, or give one to a crystal that really has none."], "values": {"static_permittivity": 7.76, "electronic_permittivity": 3.19, "ionic_permittivity": 4.57, "refractive_index": 1.79, "principal_refractive_indices": [1.78, 1.785, 1.794], "birefringence": 0.015, "reflectance_below_the_gap": 0.08, "electronic_polarisability_Å3_per_formula_unit": 5.36, "static_permittivity_tensor": [[7.49, 0, 0], [0, 8.01, 0], [0, 0, 7.78]], "electronic_permittivity_tensor": [[3.22, 0, 0], [0, 3.19, 0], [0, 0, 3.17]], "born_charges_e": [{"site": "Co1", "mean": 2.2, "tensor": [[2.22, -0.08, -0.09], [0.03, 1.99, 0], [-0.09, -0.02, 2.39]]}, {"site": "Co2", "mean": 2.26, "tensor": [[2.42, 0.12, 0.08], [0.23, 2.24, 0.11], [0.09, 0.07, 2.13]]}, {"site": "Si1", "mean": 3.4, "tensor": [[3.34, -0.12, -0.31], [-0.08, 3.59, 0.39], [-0.27, 0.02, 3.26]]}, {"site": "Si2", "mean": 3.39, "tensor": [[3.44, 0.08, 0.02], [0.15, 3.59, 0.34], [0.15, 0.03, 3.15]]}, {"site": "O1", "mean": -1.87, "tensor": [[-1.62, -0.04, 0], [0.01, -2.37, 0], [0.07, -0.05, -1.62]]}, {"site": "O2", "mean": -1.82, "tensor": [[-1.68, 0.12, -0.11], [0.16, -1.78, -0.59], [-0.04, -0.57, -2.01]]}, {"site": "O3", "mean": -1.93, "tensor": [[-2.46, -0.14, -0.51], [-0.15, -1.51, 0.19], [-0.54, 0.19, -1.82]]}, {"site": "O4", "mean": -1.9, "tensor": [[-2.24, 0, 0.78], [-0.02, -1.58, -0.27], [0.7, -0.23, -1.88]]}, {"site": "O5", "mean": -1.83, "tensor": [[-1.79, 0.24, 0.01], [0.34, -1.74, -0.59], [0.13, -0.58, -1.96]]}, {"site": "O6", "mean": -1.9, "tensor": [[-1.63, -0.02, -0.01], [0.04, -2.43, -0.03], [0.02, -0.09, -1.64]]}], "infrared_active_frequencies_cm-1": [71, 86, 117, 121, 123, 134, 138, 145, 148, 151, 155, 167, 172, 175, 176, 181, 201, 208, 218, 220, 231, 241, 247, 247, 252, 260, 272, 274, 285, 294, 300, 302, 304, 310, 317, 325, 327, 356, 356, 358, 369, 382, 384, 394, 400, 409, 409, 419, 433, 450, 461, 464, 475, 488, 490, 490, 504, 510, 511, 525, 538, 541, 545, 622, 638, 662, 662, 731, 740, 863, 887, 892, 892, 912, 932, 944, 946, 952, 971, 973, 980, 1006, 1008, 1026, 1034, 1095, 1110], "permittivity_that_each_adds": [0.0, 0.02, 0.07, 0.09, 0.11, 0.17, 0.01, 0.08, 0.0, 0.06, 0.0, 0.04, 0.0, 0.0, 0.02, 0.28, 0.19, 0.04, 0.0, 0.01, 0.05, 0.03, 0.01, 0.12, 0.43, 0.02, 0.2, 0.02, 0.0, 0.01, 0.0, 0.08, 0.04, 0.0, 0.18, 0.0, 0.0, 0.02, 0.02, 0.06, 0.0, 0.01, 0.0, 0.01, 0.08, 0.02, 0.0, 0.04, 0.11, 0.03, 0.0, 0.12, 0.26, 0.01, 0.38, 0.01, 0.01, 0.0, 0.04, 0.0, 0.02, 0.0, 0.01, 0.09, 0.01, 0.01, 0.0, 0.01, 0.01, 0.06, 0.01, 0.0, 0.11, 0.23, 0.02, 0.05, 0.02, 0.0, 0.0, 0.01, 0.03, 0.02, 0.05, 0.07, 0.06, 0.0, 0.0], "other_optical_frequencies_cm-1": [61, 63, 66, 86, 111, 111, 111, 113, 122, 125, 126, 135, 138, 141, 143, 145, 148, 151, 151, 152, 154, 158, 158, 161, 172, 173, 174, 175, 179, 183, 190, 195, 198, 205, 208, 211, 213, 227, 233, 237, 237, 239, 246, 256, 258, 260, 267, 271, 273, 278, 280, 287, 291, 296, 297, 303, 304, 308, 314, 329, 331, 332, 336, 343, 355, 356, 357, 359, 363, 369, 372, 373, 375, 380, 395, 396, 401, 405, 406, 416, 417, 418, 422, 432, 443, 446, 447, 452, 462, 462, 462, 469, 483, 495, 499, 500, 507, 508, 510, 514, 520, 524, 525, 526, 531, 538, 544, 548, 568, 570, 631, 633, 661, 663, 724, 725, 735, 737, 753, 753, 865, 865, 870, 884, 885, 893, 893, 894, 910, 926, 932, 945, 945, 946, 955, 973, 978, 987, 987, 989, 991, 993, 998, 1005, 1006, 1019, 1034, 1058, 1059, 1108], "highest_polar_longitudinal_frequency_cm-1": 1113}, "structure": {"cell": {"a": 5.207, "b": 18.344, "c": 8.915}, "sites": [["Co", "8c", 0.13, 0.1238, 0.1546], ["Co", "8c", 0.1393, 0.1233, 0.5122], ["Si", "8c", 0.0513, 0.728, 0.6596], ["Si", "8c", 0.2063, 0.0273, 0.8357], ["O", "8c", 0.0368, 0.684, 0.1619], ["O", "8c", 0.0555, 0.6909, 0.4971], ["O", "8c", 0.0955, 0.5525, 0.6981], ["O", "8c", 0.1758, 0.1965, 0.7304], ["O", "8c", 0.1902, 0.5679, 0.9827], ["O", "8c", 0.2071, 0.5613, 0.3401]], "relaxed_in": "r²SCAN+U (U = 2.3 eV on Co)", "starting_structure": "a measured one from the Crystallography Open Database"}, "ground_state": {"method": "r²SCAN+U", "program": "dft", "energy_above_hull_meV_per_atom": 6, "magnetic_order": "antiferromagnetic"}, "notes_on_the_results": {"notes": ["Of the 4.57 that the ions add to the mean permittivity, 0.43 comes from the vibration at 252 cm⁻¹ (kinetic energy 57% O and 33% Co) and 0.38 from that at 490 cm⁻¹ (76% O and 21% Si). The lowest vibration that adds 0.1 or more is at 123 cm⁻¹ (44% Co, 34% O and 21% Si), and adds 0.11. The polar vibrations' mean frequency, weighted by what each adds and taken over inverse squares, is 251 cm⁻¹. That leaves out those under 121 cm⁻¹, which together add only 0.08.", "The lowest optical vibration's kinetic energy is 41% Co, 37% O and 22% Si, and the highest one's 57% O and 43% Si.", "The structure's symmetry forbids piezoelectricity.", "A comparison in PBEsol, with a U of 3.32 eV on Co, on the crystal relaxed again, gave no result. One of its runs stopped before its end. That relaxation, and any run in PBEsol with phonons or Berry phases, count in this record's times, but not in its values."]}, "run_times": {"this_property": ["r²SCAN+U finite-difference Γ-point phonons with their ground state (80 atoms, 12 k-points, spin-polarised): 86 min on 16 vCPUs (AMD EPYC).", "r²SCAN+U single point with Berry-phase polarisation, 61 runs (80 atoms, 30 k-points, spin-polarised): 1.7 to 7.1 min each on 16 vCPUs, summing to 2.9 h.", "HSE06 single point (80 atoms, 6 k-points, spin-polarised): 3.9 h on 16 vCPUs (AMD EPYC).", "HSE06 DFPT permittivity and Born charges with their ground state (80 atoms, 6 k-points, further k-points of its own for the field's response, spin-polarised): 34 min on 32 vCPUs (Intel Xeon).", "PBEsol+U single point, 3 runs (80 atoms, spin-polarised): from 41 s (12 k-points) to 2.3 min (48 k-points) on 16 vCPUs (AMD EPYC), summing to 3.7 min.", "PBEsol+U search for the lowest filling of the orbitals (80 atoms, 6 k-points, spin-polarised, light settings): 7.0 min on 16 vCPUs (AMD EPYC).", "PBEsol+U relaxation (80 atoms, 12 k-points, spin-polarised, 6 steps): 75 s on 16 vCPUs (AMD EPYC).", "PBEsol+U single point with band energies, 2 runs (80 atoms, 48 k-points, spin-polarised): 92 s (bands at 15 k-points) and 2.0 min (bands at 22 k-points) on 16 vCPUs (AMD EPYC).", "PBEsol+U DFPT Γ-point phonons, permittivity and Born charges with their ground state, unfinished (80 atoms, 24 k-points, spin-polarised): 7.5 h on 32 vCPUs (AMD EPYC).", "Together these used 393 vCPU-hours."]}}